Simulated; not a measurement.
{"series": "Ions by the loss of OMe2 from MF4(OMe2), in the gas", "what_changes": "the central atom, M", "about": "These values are gathered from the members' own records, and the series may have further members that aren't given here. A pair of members is compared in the methods that have both. The methods disagree on it if two put it in opposite orders, each by more than any stated margin, and it's otherwise too close to tell if one is within that margin. Signs are counted likewise. A percentage is null where the mean size is within the margin. Agreement between methods doesn't show that they're right.", "quantities": [{"quantity": "the threshold at 0 K of dissociative ionisation, in eV", "methods_and_checks": ["A threshold is the least energy that an electron has to bring for the parts at rest, with no barrier or resonance calculated, and a negative one means that the step gives out energy. Single points in PySCF, in a triple-zeta basis with diffuse functions (quadruple zeta for CCSD(T)), on ωB97X-D3(BJ) structures, with a shared spin–orbit shift and, unless the value is vertical, zero-point energy. A member may never have been made. Each ion has the lowest form that any start reached. Other isomers weren't searched for, and may lie lower. The check that follows covers only the members that are marked as within it. On 16 measured thresholds of dissociative ionisation (of halomethanes, three hydrides and three carbonyls), ωB97M-V is off by a mean of 0.25 eV (2.1%), which passes the limit of 3% that was set beforehand, as do its trends."], "members": [{"member": "e⁻ + TiF4(OMe2) → TiF4⁺ + Me2O + 2 e⁻", "ωB97M-V": 15.02, "PBE0-D3(BJ)": 14.87, "r²SCAN-D4": 14.96, "B2GP-PLYP-D3(BJ)": 15.08}, {"member": "e⁻ + ZrF4(OMe2) → ZrF4⁺ + Me2O + 2 e⁻", "ωB97M-V": 14.68, "PBE0-D3(BJ)": 14.43, "r²SCAN-D4": 14.3, "B2GP-PLYP-D3(BJ)": 14.96}, {"member": "e⁻ + HfF4(OMe2) → HfF4⁺ + Me2O + 2 e⁻", "ωB97M-V": 14.96, "PBE0-D3(BJ)": 14.69, "r²SCAN-D4": 14.61, "B2GP-PLYP-D3(BJ)": 15.23}, {"member": "e⁻ + GeF4(OMe2) → GeF4⁺ + Me2O + 2 e⁻", "ωB97M-V": 15.17, "PBE0-D3(BJ)": 14.92, "r²SCAN-D4": 14.8, "B2GP-PLYP-D3(BJ)": 15.4}, {"member": "e⁻ + SnF4(OMe2) → SnF4⁺ + Me2O + 2 e⁻", "ωB97M-V": 14.94, "PBE0-D3(BJ)": 14.67, "r²SCAN-D4": 14.56, "B2GP-PLYP-D3(BJ)": 15.18}], "agreement": {"margin": 0.05, "all methods": {"on_each_member's_sign": {"agree": 5, "disagree": 0}, "on_each_pair's_order": {"agree": 6, "disagree": 3, "too_close_to_tell": 1}}, "PBE0-D3(BJ) against ωB97M-V": {"on_each_member's_sign": {"agree": 5, "disagree": 0}, "on_each_pair's_order": {"agree": 8, "disagree": 0, "too_close_to_tell": 2}, "mean_difference": -0.238, "mean_absolute_difference_as_percent_of_the_mean_size": 1.6, "mean_absolute_difference_in_changes_between_members_as_percent_of_their_mean_size": 24.5}, "r²SCAN-D4 against ωB97M-V": {"on_each_member's_sign": {"agree": 5, "disagree": 0}, "on_each_pair's_order": {"agree": 8, "disagree": 1, "too_close_to_tell": 1}, "mean_difference": -0.308, "mean_absolute_difference_as_percent_of_the_mean_size": 2.1, "mean_absolute_difference_in_changes_between_members_as_percent_of_their_mean_size": 63.2}, "B2GP-PLYP-D3(BJ) against ωB97M-V": {"on_each_member's_sign": {"agree": 5, "disagree": 0}, "on_each_pair's_order": {"agree": 7, "disagree": 2, "too_close_to_tell": 1}, "mean_difference": 0.216, "mean_absolute_difference_as_percent_of_the_mean_size": 1.4, "mean_absolute_difference_in_changes_between_members_as_percent_of_their_mean_size": 45.3}}}, {"quantity": "the threshold at 0 K of dissociative attachment, with the electron on what remains, in eV", "methods_and_checks": ["A threshold is the least energy that an electron has to bring for the parts at rest, with no barrier or resonance calculated, and a negative one means that the step gives out energy. Single points in PySCF, in a triple-zeta basis with diffuse functions (quadruple zeta for CCSD(T)), on ωB97X-D3(BJ) structures, with a shared spin–orbit shift and, unless the value is vertical, zero-point energy. A member may never have been made. Each ion has the lowest form that any start reached. Other isomers weren't searched for, and may lie lower. Thresholds of attachment aren't checked against measurements."], "members": [{"member": "e⁻ + TiF4(OMe2) → TiF4⁻ + Me2O", "ωB97M-V": -1.12, "PBE0-D3(BJ)": -1.0, "r²SCAN-D4": -0.5, "B2GP-PLYP-D3(BJ)": -0.96}, {"member": "e⁻ + ZrF4(OMe2) → ZrF4⁻ + Me2O", "ωB97M-V": 0.32, "PBE0-D3(BJ)": 0.23, "r²SCAN-D4": 0.26, "B2GP-PLYP-D3(BJ)": 0.38}, {"member": "e⁻ + HfF4(OMe2) → HfF4⁻ + Me2O", "ωB97M-V": 0.55, "PBE0-D3(BJ)": 0.41, "r²SCAN-D4": 0.46, "B2GP-PLYP-D3(BJ)": 0.58}, {"member": "e⁻ + GeF4(OMe2) → GeF4⁻ + Me2O", "ωB97M-V": -1.02, "PBE0-D3(BJ)": -1.1, "r²SCAN-D4": -1.06, "B2GP-PLYP-D3(BJ)": -0.91}, {"member": "e⁻ + SnF4(OMe2) → SnF4⁻ + Me2O", "ωB97M-V": -1.56, "PBE0-D3(BJ)": -1.66, "r²SCAN-D4": -1.61, "B2GP-PLYP-D3(BJ)": -1.52}], "agreement": {"margin": 0.05, "all methods": {"on_each_member's_sign": {"agree": 5, "disagree": 0}, "on_each_pair's_order": {"agree": 9, "disagree": 1}}, "PBE0-D3(BJ) against ωB97M-V": {"on_each_member's_sign": {"agree": 5, "disagree": 0}, "on_each_pair's_order": {"agree": 9, "disagree": 1}, "mean_difference": -0.058, "mean_absolute_difference_as_percent_of_the_mean_size": 11.6, "mean_absolute_difference_in_changes_between_members_as_percent_of_their_mean_size": 9.5}, "r²SCAN-D4 against ωB97M-V": {"on_each_member's_sign": {"agree": 5, "disagree": 0}, "on_each_pair's_order": {"agree": 9, "disagree": 1}, "mean_difference": 0.076, "mean_absolute_difference_as_percent_of_the_mean_size": 18.8, "mean_absolute_difference_in_changes_between_members_as_percent_of_their_mean_size": 25.4}, "B2GP-PLYP-D3(BJ) against ωB97M-V": {"on_each_member's_sign": {"agree": 5, "disagree": 0}, "on_each_pair's_order": {"agree": 9, "disagree": 0, "too_close_to_tell": 1}, "mean_difference": 0.08, "mean_absolute_difference_as_percent_of_the_mean_size": 8.8, "mean_absolute_difference_in_changes_between_members_as_percent_of_their_mean_size": 5.8}}}]}